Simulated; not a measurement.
{"formula": "Cs2GaCrF6", "space_group": "Fm-3m", "property": "relaxed structure and formation energy", "method": {"name": "r²SCAN+U (U = 1 eV on Cr)", "program": "dft", "known_error": "On oxides and halides with a U in our tests, it missed measured formation enthalpies by 0.03 eV per atom and volumes by 1% on average. Its competing phases and elements may have used any of our builds. Put on one zero, their energies agreed within 0.13 meV per atom in nine of ten, but about one magnetic run in fifty ended in another state."}, "notes": ["A learned potential took the relaxation's first steps, and DFT finished it. No distortion of lower symmetry was looked for, except any that an order of spins or orbitals brings, so the crystal may be unstable against one.", "The hull is built from a list of measured and predicted phases of these elements, in the same method. Most of those were relaxed by a learned potential and then loosely by DFT, which in a few left the potential's cell as it was.", "The energies of the metals with a U, and of O₂, F₂ and Cl₂, each have a shift that is fitted to measured formation enthalpies.", "In our tests on fluorides of Cr and Co, the method favoured the metal's higher valence by about 0.2 eV per metal atom, which bears on the energy above the hull.", "The formation energy is relative to bcc Cs, α-Ga, Cr's fitted energy and F₂'s fitted energy.", "Our list of phases has no other structure of this formula, so none was compared.", "Its gap is called direct or indirect in the zone of the magnetic cell, which is twice as large as the crystal's primitive cell and folds its bands.", "In our tests on five chlorides and bromides, the gap in r²SCAN with a U was up to 1.5 eV too narrow. We have tested no fluoride, whose gap may be several eV too narrow.", "r²SCAN+U can choose the wrong magnetic order, or give one to a crystal that really has none."], "values": {"formation_energy_eV_per_atom": -2.822, "energy_above_hull_meV_per_atom": 77, "band_gap_eV": 4.04, "gap_is_direct": true, "least_direct_gap_eV": 4.04, "density_g_per_cm3": 4.65, "volume_Å3_per_atom": 17.91, "magnetic_order": "antiferromagnetic", "kind_of_order_is_decided_in_this_method": true, "net_moment_μB_per_formula_unit": 0.0, "dimensions_of_bonding": 3, "is_polar": false, "nearest_neighbours_Å": {"Cr–F": 1.93, "Ga–F": 2.55, "Cs–F": 3.18}, "neighbours": {"Cs": "12 F at 3.18 Å [CsF₁₂ cuboctahedron]", "Ga": "6 F at 2.55 Å [GaF₆ octahedron]", "Cr": "6 F at 1.93 Å [CrF₆ octahedron]", "F": "1 Cr at 1.93 Å, 1 Ga at 2.55 Å (Cr–F–Ga 180°) and 4 Cs at 3.18 Å"}, "shortest_distances_of_other_pairs_Å": {"Cs–Ga": 3.87, "Cs–Cr": 3.87}, "lowest_mixture_of_other_formulas": [{"formula": "Cs2CrF5", "space_group": "P4/mmm", "share_of_atoms": 0.4, "formation_energy_eV_per_atom": -3.122, "structure_is_by_analogy": true}, {"formula": "CsCrF4", "space_group": "P-62m", "share_of_atoms": 0.3, "formation_energy_eV_per_atom": -3.119, "structure_is_from": "the Materials Project"}, {"formula": "Cs3Ga2F9", "space_group": "P6_3/mmc", "share_of_atoms": 0.233, "formation_energy_eV_per_atom": -3.062, "structure_is_by_analogy": true}, {"formula": "Ga", "share_of_atoms": 0.067}], "energy_above_that_mixture_meV_per_atom": 77}, "structure": {"cell": {"a": 8.948}, "sites": [["Cs", "8c", 0.25, 0.25, 0.25], ["Ga", "4a", 0, 0, 0], ["Cr", "4b", 0.5, 0.5, 0.5], ["F", "24e", 0.2845, 0, 0]], "relaxed_in": "r²SCAN+U (U = 1 eV on Cr)", "before_relaxation": {"source": "a calculated one from the Alexandria database", "space_group": "Fm-3m", "cell": {"a": 9.096}, "sites": [["Cs", "8c", 0.25, 0.25, 0.25], ["Ga", "4a", 0, 0, 0], ["Cr", "4b", 0.5, 0.5, 0.5], ["F", "24e", 0.2834, 0, 0]]}}, "notes_on_the_results": {"notes": ["The lowest orders that were compared lie within 1 meV per magnetic atom of each other, so in this method the crystal would order only below about 10 K, if at all, unless other pairs of spins couple more strongly.", "Through its 6 F, Ga shares corners with 6 Cr. Through its 6 F, Cr shares corners with 6 Ga. That count leaves out Cs.", "Occupations of the d shells' natural orbitals, out of 1 for each spin, with U = 1 eV on Cr: Cr, majority 0.98 × 3, 0.25 × 2 and minority 0.20 × 2, 0.09 × 3."]}, "run_times": {"relaxation_and_ground_state": ["The learned potential PET-OMat, first guess at the structure, which DFT may not use (10 atoms): 8 s on 4 vCPUs (AMD EPYC).", "r²SCAN+U single point, 5 runs (spin-polarised): from 9 s (10 atoms, 4×4×4 k-mesh, light settings) to 17 s (20 atoms, 32 k-points, light settings) on 4 vCPUs (Intel Xeon), summing to 62 s.", "r²SCAN+U single point (20 atoms, 108 k-points, spin-polarised): 14 s on 16 vCPUs (Intel Xeon).", "r²SCAN+U relaxation (10 atoms, 4×4×4 k-mesh, spin-polarised, 5 steps): 21 s on 4 vCPUs (Intel Xeon).", "r²SCAN+U single point (10 atoms, 4×4×4 k-mesh, light settings): 5 s on 4 vCPUs (Intel Xeon).", "r²SCAN+U single point with band energies, 2 runs (20 atoms, 108 k-points, spin-polarised): 14 s (bands at 31 k-points) and 23 s (bands at 39 k-points) on 16 vCPUs (Intel Xeon).", "Together these used 20 vCPU-minutes."]}}